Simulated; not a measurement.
{"formula": "LaMg3Ga2", "space_group": "C2/m", "property": "orbital make-up of the electronic states", "method": {"name": "r²SCAN, with Löwdin's projections of the states", "program": "our DFT code", "known_error": "In our tests on 61 crystals, our DFT code and VASP agreed within 0.05 eV on a centre and 1 point on a share nine times in ten, but another choice of orbitals often changes a share by 10 to 60% of itself, and typically moves a centre by 0.1 eV, or by 0.3 for an early metal's d and 0.7 for a metal's p."}, "notes": ["Our DFT code projects the states on free atoms' orbitals, made orthogonal by Löwdin's method, and our own script averages over energy, so counts and shares are approximate.", "A shell's centre is the mean energy of the middle 80% of its filled states, over all its element's atoms, and its marks are the means around their 10% and 90% points. Its count includes its share of the bonds, so a formally empty shell has one too.", "Energies are from the Fermi level, and states are counted down to −12 eV, or −17 for La 5d, Ga 4s and Ga 4p. A shell may have gaps between its marks, so its centre is a mean and needn't be a level. Weight in a distant band can pull a mark far out, and the centre too.", "Densities of states are of both spins, and are converged to about 5%, except beside narrow peaks and in dips. Those at the Fermi level are averaged over about 0.1 eV, so beside a steep edge they take in its tail.", "The rest of the states lies in shells that aren't named, such as most elements' outer s, or in no orbital, as between the atoms. Most metals' empty p shells aren't projected on, so their neighbours' counts and shares take in part of that weight.", "The d shell of La is wide enough to take in part of the neighbours' states, so its weight in the filled states and at the Fermi level can be too high.", "The f shell of La is empty in the free atom, so its count is mixed in from other states, and its weight in the filled states and at the Fermi level depends much on the projection."], "structure": {"cell": {"a": 16.501, "b": 4.488, "c": 8.307, "beta": 116.56}, "sites": [["La", "4i", 0.1465, 0, 0.0683], ["Mg", "4i", 0.0427, 0, 0.3691], ["Mg", "4i", 0.3157, 0, 0.5493], ["Mg", "4i", 0.3983, 0, 0.2985], ["Ga", "4i", 0.2, 0, 0.7128], ["Ga", "4i", 0.4834, 0, 0.842]], "relaxed_in": "r²SCAN", "starting_structure": "a calculated one from the Alexandria database"}, "values": {"filled_shells": {"La 5d": {"electrons_per_atom": 2.3, "centre_eV": -1.73, "lower_mark_eV": -5.6, "upper_mark_eV": -0.3}, "La 4f": {"electrons_per_atom": 0.1, "centre_eV": -1.15, "lower_mark_eV": -3.7, "upper_mark_eV": -0.2}, "Ga 4s": {"electrons_per_atom": 1.4, "centre_eV": -6.33, "lower_mark_eV": -7.9, "upper_mark_eV": -2.8}, "Ga 4p": {"electrons_per_atom": 3.1, "centre_eV": -1.97, "lower_mark_eV": -4.5, "upper_mark_eV": -0.6}}, "states_at_the_fermi_level_per_eV_per_atom": 0.33, "mean_states_per_eV_per_atom_in_ranges_from_the_fermi_level": {"−1.5 to 0 eV": 0.55, "−0.3 to 0 eV": 0.37, "0 to 0.3 eV": 0.31, "0 to 1.5 eV": 0.44}, "shares_at_the_fermi_level_percent": {"Ga 4p": 38, "La 5d": 37, "La 4f": 4, "Ga 4s": 2, "the rest": 20}, "states_at_the_fermi_level_per_eV_per_atom_of_its_element": {"La 5d": 0.73, "La 4f": 0.077, "Ga 4s": 0.017, "Ga 4p": 0.38}}, "ground_state": {"method": "r²SCAN", "program": "our DFT code", "energy_above_hull_meV_per_atom": 25, "magnetic_order": "none"}, "notes_on_the_results": {"notes": ["Within 1.5 eV of the Fermi level the density of states, per eV and atom and averaged over about 0.1 eV, is highest (0.78) at −1.10 eV. It stays above half of that from −2.03 to −0.43 eV, which reaches beyond those 1.5 eV. Within 1.5 eV of the Fermi level it is lowest (0.30) at +0.20 eV."]}, "run_times": {"this_property": ["Our DFT code, r²SCAN single point with density of states (12 atoms, 320 k-points, 2,025-point k-mesh for the density of states): 69 s on 16 vCPUs (AMD EPYC)."]}}